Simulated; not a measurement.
{"formula": "Ni2TaAl", "space_group": "Fm-3m", "property": "relaxed structure and ground state", "method": {"name": "revPBE+D3", "program": "dft", "in_general": "The crystal is relaxed with density functional theory in a plane-wave PAW code, using revPBE+D3, with spin. That is revPBE, a GGA functional, with the D3(BJ) correction for dispersion forces. DFT starts from a learned potential's guess (PET-MAD or PET-OMat) where that lies near the starting structure, and from the starting structure too where the guess goes far. A few collinear magnetic orders are tried wherever a moment survives, and the relaxation keeps the starting symmetry unless such an order lowers it. All this is at 0 K, for perfectly ordered crystals, without zero-point energy, spin–orbit coupling or a Hubbard U."}, "structure": {"cell": {"a": 5.898}, "sites": [["Ni", "8c", 0.25, 0.25, 0.25], ["Ta", "4a", 0, 0, 0], ["Al", "4b", 0.5, 0.5, 0.5]], "relaxed_in": "revPBE+D3", "starting_structure": "a calculated one from the Materials Project", "before_relaxation": {"space_group": "Fm-3m", "cell": {"a": 5.935}, "sites": [["Ni", "8c", 0.25, 0.25, 0.25], ["Ta", "4a", 0, 0, 0], ["Al", "4b", 0.5, 0.5, 0.5]]}}, "values": {"volume_Å3_per_atom": 12.82, "density_g_per_cm3": 10.53, "formation_energy_eV_per_atom": -0.486, "band_gap_eV": 0.0, "magnetic_order": "none"}, "notes_on_the_results": {"notes": ["Relaxed Ni₂TaAl: space group Fm-3m, 4 atoms in the primitive cell, 12.82 Å³ per atom, 10.53 g/cm³", "Neighbours: Ni has 4 Ta at 2.55 Å, 4 Al at 2.55 Å and 6 Ni at 2.95 Å. Ta has 8 Ni at 2.55 Å and 6 Al at 2.95 Å. Al has 8 Ni at 2.55 Å and 6 Ta at 2.95 Å.", "Formation energy: −0.486 eV per atom, from ferromagnetic fcc Ni (space group Fm-3m), bcc Ta (space group Im-3m) and fcc Al (space group Fm-3m).", "Magnetism: no moments. No lower state came from starting with parallel spins.", "Band gap (revPBE+D3): none, so it is a metal. The density of states at the Fermi level, averaged over about 0.1 eV, is 0.53 per eV per atom."]}, "run_times": {"this_calculation": ["revPBE+D3 single point, 4 runs (4 atoms): from 2 s (9×9×9 k-mesh, light settings) to 9 s (9×9×9 k-mesh, spin-polarised, light settings) on 4 vCPUs, summing to 17 s.", "revPBE+D3 relaxation, 2 runs (4 atoms): 6 s (16×16×16 k-mesh, 4 steps) and 12 s (9×9×9 k-mesh, 5 steps) on 4 vCPUs.", "revPBE+D3 single point with band energies (4 atoms, 1,024 k-points, bands at 145 k-points): 3 s on 4 vCPUs (AMD EPYC).", "s-dftd3, D3 dispersion energies at several volumes (4 atoms): 2 s on 4 vCPUs (AMD EPYC).", "Together these used 2.7 vCPU-minutes."]}}